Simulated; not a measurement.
{"formula": "Ca2La8Cr5Ti5O30", "space_group": "P-1", "property": "orbital make-up of the electronic states", "method": {"name": "r²SCAN+U (U = 1 eV on Cr and 1.4 eV on Ti), with Löwdin's projections of the states", "program": "our DFT code", "known_error": "In our tests on eleven compounds of Cr to Ni, VASP's U, which acts on other orbitals than our DFT code's, gave the d states 1 to 9 points more of the valence edge, in one made the lowest empty state another band's, and moved the d states' centre up by up to 0.4 eV and the anion's p down by up to 0.6 in the five where those were compared, while another choice of orbitals often changes a share by 10 to 60% of itself."}, "notes": ["Our DFT code projects the states on free atoms' orbitals, made orthogonal by Löwdin's method, and our own script averages over energy, so counts and shares are approximate.", "A shell's centre is the mean energy of the middle 80% of its filled states, over all its element's atoms, and its marks are the means around their 10% and 90% points. Its count includes its share of the bonds, so a formally empty shell has one too.", "What a shell has below the lowest energy that is counted, as in the 2s bands of N, O and F, is left out, so its count can be short.", "Energies are from the valence-band top, and states are counted down to −12 eV. A shell may have gaps between its marks, so its centre is a mean and needn't be a level. Weight in a distant band can pull a mark far out, and the centre too.", "The U lowers the filled states of the shell that it acts on and raises the empty ones, so these figures depend on its size.", "The shares of the highest filled and the lowest empty state are means over any states that are degenerate with them. Those within 0.3 eV can differ, since a flatter band nearby can outweigh that state.", "The rest of the states lies in shells that aren't named, such as most elements' outer s, or in no orbital, as between the atoms. Most metals' empty p shells aren't projected on, so their neighbours' counts and shares take in part of that weight.", "The empty d shell of Ca is projected on for the shares, and not for the counts.", "The d shells of Ca and La are wide enough to take in part of the neighbours' states, so their weight in the filled states can be too high.", "The f shell of La is empty in the free atom, so its count is mixed in from other states, and its weight in the filled states depends much on the projection.", "r²SCAN puts the empty f levels of La too low, so their share of the lowest empty states can be too high.", "The remaining notes are on the crystal's structure and ground state.", "In our tests on oxides, the gap in r²SCAN with a U missed measured ones by 0.5 eV on average, and was about as often too wide as too narrow.", "r²SCAN+U can choose the wrong magnetic order, or give one to a crystal that really has none."], "caution": "The crystal's structure or ground state is in some doubt; see the notes after the results.", "values": {"filled_shells": {"La 5d": {"electrons_per_atom": 1.1, "centre_eV": -5.56, "lower_mark_eV": -7.0, "upper_mark_eV": -3.5}, "La 4f": {"electrons_per_atom": 0.2, "centre_eV": -4.57, "lower_mark_eV": -6.4, "upper_mark_eV": -2.6}, "Cr 3d": {"electrons_per_atom": 4.1, "centre_eV": -4.24, "lower_mark_eV": -6.7, "upper_mark_eV": -2.1}, "Ti 3d": {"electrons_per_atom": 2.0, "centre_eV": -4.84, "lower_mark_eV": -6.9, "upper_mark_eV": -0.2}, "O 2p": {"electrons_per_atom": 4.9, "centre_eV": -5.13, "lower_mark_eV": -6.8, "upper_mark_eV": -3.5}}, "shares_within_0.3_eV_of_the_valence_band_top_percent": {"Ti 3d": 76, "O 2p": 16, "La 4f": 3, "La 5d": 2, "Cr 3d": 1, "Ca 3d": 1, "the rest": 1}, "shares_within_0.3_eV_of_the_conduction_band_bottom_percent": {"Ti 3d": 82, "O 2p": 9, "La 5d": 3, "La 4f": 3, "Cr 3d": 1, "Ca 3d": 1, "the rest": 1}, "shares_of_the_highest_filled_state_percent": {"Ti 3d": 75, "O 2p": 18, "La 4f": 2, "La 5d": 2, "Cr 3d": 1, "the rest": 1}, "shares_of_the_lowest_empty_state_percent": {"Ti 3d": 86, "O 2p": 5, "La 5d": 4, "Cr 3d": 2, "Ca 3d": 1, "La 4f": 1, "the rest": 1}}, "structure": {"cell": {"a": 5.544, "b": 5.568, "c": 22.478, "alpha": 89.9, "beta": 97.37, "gamma": 119.9}, "sites": [["Ca", "2i", 0.0984, 0.5457, 0.6584], ["La", "2i", 0.1042, 0.0539, 0.1493], ["La", "2i", 0.2854, 0.143, 0.4471], ["La", "2i", 0.3017, 0.6529, 0.9502], ["La", "2i", 0.5028, 0.2552, 0.753], ["Cr", "1a", 0, 0, 0], ["Cr", "2i", 0.1995, 0.601, 0.8007], ["Cr", "2i", 0.4011, 0.7002, 0.0993], ["Ti", "1g", 0, 0.5, 0.5], ["Ti", "2i", 0.201, 0.0986, 0.3001], ["Ti", "2i", 0.4072, 0.205, 0.602], ["O", "2i", -0.0568, 0.2631, 0.7476], ["O", "2i", 0.0988, 0.1184, 0.6458], ["O", "2i", 0.0727, 0.8218, 0.7514], ["O", "2i", 0.1313, 0.7805, 0.0495], ["O", "2i", 0.1124, 0.4962, 0.1519], ["O", "2i", 0.2576, 0.3425, 0.0523], ["O", "2i", 0.1704, 0.8847, 0.5436], ["O", "2i", 0.2592, 0.6875, 0.4412], ["O", "2i", 0.2944, 0.4185, 0.5467], ["O", "2i", 0.3284, 0.3789, 0.8506], ["O", "2i", 0.3093, 0.0952, 0.9528], ["O", "2i", 0.4566, 0.9432, 0.8535], ["O", "2i", 0.3357, 0.4628, 0.3454], ["O", "2i", 0.4917, 0.3065, 0.2453], ["O", "2i", 0.4866, 0.029, 0.3497]], "relaxed_in": "r²SCAN+U (U = 1 eV on Cr and 1.4 eV on Ti)", "starting_structure": "a calculated one from the Materials Project"}, "ground_state": {"method": "r²SCAN+U", "program": "our DFT code", "energy_above_hull_meV_per_atom": 11, "magnetic_order": "ferrimagnetic"}, "notes_on_the_results": {"notes": ["The remaining notes are on the crystal's structure and ground state.", "The crystal's relaxation moved far from the starting structure.", "The lowest calculated mixture of competing phases rests on the fitted energy of Cr, with which that metal's compounds are usually off by 0.1 eV for each of its atoms, and seldom by over 0.3. Alloys and other metal-rich compounds of Cr are left out in r²SCAN+U, and one of them might lower the mixture.", "The electrons with a U may settle in several states, and this is the lowest that a search found in this cell."]}, "run_times": {"this_property": ["Our DFT code, r²SCAN+U single point with density of states, 2 runs (50 atoms, 108 k-points, 432-point k-mesh for the density of states, spin-polarised): 9.0 to 10 min each on 32 vCPUs (AMD EPYC).", "Of these, the runs added for the analysis of the shells (methods run: r²SCAN+U) used 5.6 vCPU-hours.", "Of these, the runs added for the analysis of the band edges (methods run: r²SCAN+U) used 4.8 vCPU-hours.", "A calculation may also rest on runs that weren't added for it."]}}